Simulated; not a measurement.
{"formula": "PrScO3", "space_group": "Pnma", "property": "the electronic and static permittivities, Born charges and optical vibrations at Γ", "method": {"name": "the dielectric response, starting from the crystal as relaxed in PBEsol", "program": "our DFT code", "run_in": "PBEsol", "as_run": ["Our DFT code calculated the response to a field and the vibrations at Γ by perturbation theory in PBEsol, for the relaxed crystal."], "by_quantity": ["birefringence: PBEsol, of the electrons alone, at long wavelengths; in size", "refractive index: PBEsol, of the electrons alone, at long wavelengths"], "in_general": "Perturbation theory gives the electronic permittivity and, except in most magnets, the Born charges. Where it can't take the ground state's functional, another stands in. Harmonic vibrations give the ions' part. Against measurements, r²SCAN's electronic permittivity was typically 5% off (HSE06's 2%), at worst 31% high or 66% low, and the top frequency 3%. Across 120 crystals, r²SCAN's static permittivity was typically 4% off below 20, and 21% above. Our DFT code gives the electrons' response and force constants. A repeat uses VASP. Our own scripts take slopes where runs give only forces or Berry phases, impose symmetry and sum rules, find the modes, and apply Gonze and Lee's formulas.", "caveats": ["Our PAW files hold the 4f electrons of Pr in the core, as those of a trivalent ion, so its 4f moments and levels are left out unless a method treats that shell by name."]}, "notes": ["Our DFT code calculated the response to a field and the vibrations at Γ by perturbation theory in PBEsol, for the relaxed crystal."], "values": {"electronic_permittivity": 5.0, "static_permittivity": 25.0, "refractive_index": 2.236, "birefringence": 0.06, "lowest_optical_vibration_at_Γ_in_cm⁻¹": 90, "highest_vibration_at_Γ_without_the_longitudinal_shift_in_cm⁻¹": 661, "highest_vibration_at_Γ_with_the_longitudinal_shift_in_cm⁻¹": 661}, "structure": {"cell": {"a": 5.784, "b": 8.007, "c": 5.584}, "sites": [["Pr", "4c", 0.0545, 0.25, 0.4848], ["Sc", "4a", 0, 0, 0], ["O", "4c", 0.4633, 0.25, 0.6042], ["O", "8d", 0.2026, 0.5555, 0.7019]], "relaxed_in": "PBEsol", "starting_structure": "a measured one from the Crystallography Open Database"}, "notes_on_the_results": {"notes": ["Electronic permittivity ε∞, with the ions held: 5.04 along a, 4.84 along b and 5.11 along c, with a mean of 5.00. Well below the gap and above the vibrations, the mean gives a refractive index of 2.236, and the birefringence is 0.060.", "Born charges in e, as means over directions: Pr +4.01 (principal values +3.69, +3.97 and +4.38), Sc +4.05, O1 −2.71 (principal values −3.21, −2.90 and −2.02), O2 −2.68 (principal values −3.36, −2.48 and −2.20).", "Static permittivity, with the ions free and the cell held: 23.3 along a, 24.8 along b and 27.0 along c, with a mean of 25.0. Of the 20.0 that the ions add to the mean, 3.70 comes from the vibration at 169 cm⁻¹ (kinetic energy 55% O, 30% Pr and 15% Sc), 3.32 from that at 154 cm⁻¹ (64% O, 22% Pr and 14% Sc) and 2.05 from that at 195 cm⁻¹ (38% O, 36% Pr and 25% Sc). The lowest vibration that adds 0.1 or more is at 106 cm⁻¹ (82% Pr and 13% Sc), and adds 0.16. The polar vibrations' mean frequency, weighted by what each adds and taken over inverse squares, is 210 cm⁻¹.", "Optical vibrations at Γ, without the longitudinal shift, run from 90 to 661 cm⁻¹, and number 57. The lowest one's kinetic energy is 82% Pr and 13% O, and the highest one's 100% O. With the field that a long polar wave brings, the polar vibrations reach 645 cm⁻¹ at most, so the highest frequency is still the 661 of one that isn't polar."]}, "run_times": {"this_calculation": ["Our DFT code, PBEsol DFPT Γ-point phonons, permittivity and Born charges with their ground state (20 atoms, 36 k-points, 144-point k-mesh for the field's response in a reduced basis): 2.8 min on 16 vCPUs (Intel Xeon)."]}}